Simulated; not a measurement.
{"formula": "Na2Gd2Ti3O10", "space_group": "I4/mmm", "property": "dielectric response", "method": {"name": "r²SCAN finite displacements for the vibrations and the Born charges, by forces and Berry phases, and HSE06 perturbation theory for the electronic permittivity, at 0 K, in its magnetic order and averaged over that order's domains", "program": "dft", "known_error": "In our tests of this method on magnetic insulators in which HSE06 gave a value, most of them with a U, the electronic permittivity was typically 5% from the measured one (12 crystals, whose mean errors reached 10%), and the static one typically 7% (15, many measured at room temperature, whose mean errors reached 21%)."}, "notes": ["Perturbation theory here doesn't take r²SCAN with spin, so the electronic permittivity is HSE06's, on the same structure.", "The indices and the reflectance, at normal incidence, hold well below the gap and above the vibrations, and the polarisability is by Clausius and Mossotti's relation. A single permittivity is a mean over directions, and the single index and the reflectance follow from the mean electronic permittivity. The principal indices are listed lowest first, and the birefringence is their spread.", "Tensors have x along a and y in the plane of a and b, and a Born tensor is that of the atom at its site's listed position, with a row for each direction of the field. An element's sites are numbered in the structure's order.", "The listed frequencies are harmonic, at Γ and transverse, with each degenerate set given once, and a negative one is imaginary. Stability away from Γ wasn't calculated.", "The remaining notes are on the crystal's structure and ground state.", "The gap in r²SCAN is typically 20 to 30% too narrow, by our tests.", "r²SCAN can choose the wrong magnetic order, or give one to a crystal that really has none."], "caution": "Some of these results are doubtful; see the notes after them.", "values": {"static_permittivity": null, "electronic_permittivity": 4.28, "ionic_permittivity": null, "refractive_index": 2.07, "principal_refractive_indices": [1.991, 2.105, 2.105], "birefringence": 0.113, "reflectance_below_the_gap": 0.121, "electronic_polarisability_Å3_per_formula_unit": 25.5, "static_permittivity_tensor": null, "electronic_permittivity_tensor": [[4.43, 0, 0], [0, 4.43, 0], [0, 0, 3.97]], "born_charges_e": [{"site": "Na", "mean": 1.27, "tensor": [[1.08, 0, 0], [0, 1.08, 0], [0, 0, 1.64]]}, {"site": "Gd", "mean": 3.9, "tensor": [[4.34, 0, 0], [0, 4.34, 0], [0, 0, 3.04]]}, {"site": "Ti1", "mean": 6.04, "tensor": [[6.81, 0, 0], [0, 6.81, 0], [0, 0, 4.5]]}, {"site": "Ti2", "mean": 5.14, "tensor": [[5.4, 0, 0], [0, 5.4, 0], [0, 0, 4.61]]}, {"site": "O1", "mean": -3.04, "tensor": [[-2.12, 0, 0], [0, -5.52, 0], [0, 0, -1.49]]}, {"site": "O2", "mean": -2.7, "tensor": [[-2.47, 0, 0], [0, -2.47, 0], [0, 0, -3.14]]}, {"site": "O3", "mean": -2.12, "tensor": [[-1.23, 0, 0], [0, -1.23, 0], [0, 0, -3.89]]}, {"site": "O4", "mean": -2.73, "tensor": [[-2.22, 0, 0], [0, -4.48, 0], [0, 0, -1.5]]}], "infrared_active_frequencies_cm-1": [-112, 56, 88, 143, 163, 170, 195, 223, 239, 280, 434, 494, 619, 636, 661, 851], "permittivity_that_each_adds": null, "other_optical_frequencies_cm-1": [-17, 94, 106, 120, 138, 207, 218, 240, 271, 285, 304, 306, 512, 621, 716, 899], "highest_polar_longitudinal_frequency_cm-1": 913}, "structure": {"cell": {"a": 3.796, "c": 28.355}, "sites": [["Na", "4e", 0, 0, 0.2878], ["Gd", "4e", 0, 0, 0.4245], ["Ti", "2a", 0, 0, 0], ["Ti", "4e", 0, 0, 0.146], ["O", "4c", 0, 0.5, 0], ["O", "4e", 0, 0, 0.0675], ["O", "4e", 0, 0, 0.2077], ["O", "8g", 0, 0.5, 0.1306]], "relaxed_in": "r²SCAN", "starting_structure": "a calculated one from the Materials Project"}, "ground_state": {"method": "r²SCAN", "program": "dft", "energy_above_hull_meV_per_atom": 77, "magnetic_order": "antiferromagnetic"}, "notes_on_the_results": {"notes": ["The static permittivity is too unsure to count as a result. A vibration at Γ is imaginary, at 112i cm⁻¹, so in r²SCAN the crystal would distort, unless zero-point motion or heat holds it. The ions' response holds only at a minimum. Moving the atoms along the vibration at 112i cm⁻¹ would lower the space group to Imm2 or Fmm2, or further, depending on how its components are combined. From the electrons and the real vibrations alone, the static permittivity would be 45.5 in the plane of a and b and 15.7 along c, with a mean of 35.6. That leaves out a polar vibration that came out imaginary or at zero, so a real crystal's value may be far higher for a field along that vibration's dipole.", "The lowest optical vibration's kinetic energy is 73% O and 25% Gd, and the highest one's 75% O and 25% Ti.", "By site, the lowest vibration's kinetic energy is 60% O1, 25% Gd and 11% O2.", "The structure's symmetry forbids piezoelectricity.", "For comparison, the crystal was relaxed again and calculated wholly in PBEsol. Its volume there is 0.9% smaller. Its gap on the k-mesh is then 2.07 eV. That gives a mean electronic permittivity of 5.22 and no firm static one, with the lowest vibration at 127i cm⁻¹. That relaxation, and any run in PBEsol with phonons or Berry phases, count in this record's times, but not in its values."]}, "run_times": {"this_property": ["r²SCAN finite-difference Γ-point phonons with their ground state (34 atoms, 48 k-points, spin-polarised): 16 min on 16 vCPUs (AMD EPYC).", "r²SCAN single point with Berry-phase polarisation, 23 runs (34 atoms, 6×6×6 k-mesh, spin-polarised): 54 s to 5.8 min each on 16 vCPUs, summing to 54 min.", "HSE06 single point (34 atoms, 24 k-points, spin-polarised): 78 s on 16 vCPUs (AMD EPYC).", "HSE06 DFPT permittivity and Born charges with their ground state (34 atoms, 24 k-points, further k-points of its own for the field's response, spin-polarised): 14 min on 32 vCPUs (AMD EPYC).", "PBEsol single point, 2 runs (34 atoms, spin-polarised): 57 s (36 k-points) and 62 s (100 k-points) on 4 vCPUs (Intel Xeon).", "PBEsol relaxation (34 atoms, 36 k-points, spin-polarised, 8 steps): 27 s on 16 vCPUs (AMD EPYC).", "PBEsol single point with band energies, 2 runs (34 atoms, 100 k-points, spin-polarised): 28 s (bands at 8 k-points) and 36 s (bands at 45 k-points) on 16 vCPUs (AMD EPYC).", "PBEsol DFPT Γ-point phonons, permittivity and Born charges with their ground state (34 atoms, 48 k-points, further k-points of its own for the field's response, spin-polarised): 3.8 min on 16 vCPUs (AMD EPYC).", "Together these used 28 vCPU-hours."]}}